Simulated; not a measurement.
{"formula": "KTl2F3", "space_group": "Immm", "property": "band gap", "method": {"name": "HSE06, without phonons or spin–orbit coupling, but for the values that name the coupling", "program": "dft", "known_error": "In our tests on ten halides of Tl or Pb, HSE06 without spin–orbit coupling missed the measured gap by 0.3 eV on average, either way."}, "notes": ["The change that spin–orbit coupling makes to the gap is from HSE06 made self-consistent with it.", "In our tests on five halides of Tl or Pb, HSE06's gap with the coupling was 0.4 to 1.0 eV narrower than the measured one.", "Coordinates of k are in the reciprocal axes of the conventional cell."], "structure": {"cell": {"a": 3.854, "b": 5.455, "c": 11.765}, "sites": [["K", "2a", 0, 0, 0], ["Tl", "4i", 0, 0, 0.3324], ["F", "2d", 0.5, 0, 0.5], ["F", "4j", 0.5, 0, 0.1536]], "relaxed_in": "r²SCAN", "starting_structure": "a calculated one from the Alexandria database"}, "values": {"band_gap_eV": 3.82, "gap_type": "indirect, but nearly direct", "valence_top_at": "zone-boundary point k = (0.5, 0.5, 0.5)", "conduction_bottom_at": "zone-boundary point k = (0.5, 0.5, 0)", "least_direct_gap_eV": 3.83, "least_direct_gap_at": "zone-boundary point k = (0.5, 0.5, 0)", "band_gap_with_spin_orbit_eV": 3.61, "least_direct_gap_with_spin_orbit_eV": 3.62}, "ground_state": {"method": "r²SCAN", "program": "dft", "energy_above_hull_meV_per_atom": 37, "band_gap_eV": 3.19, "band_gap_with_spin_orbit_eV": 2.98, "magnetic_order": "none"}, "notes_on_the_results": {"notes": ["At their nearest, the two edges' k-points lie 0.27 Å⁻¹ apart."]}, "run_times": {"this_property": ["HSE06 single point with band energies, 2 runs (6 atoms): 4 s (48 k-points, bands at 4 k-points) and 5 s (36 k-points, bands at 3 k-points) on 16 vCPUs.", "HSE06+SOC single point with band energies (6 atoms, 36 k-points, bands at 3 k-points): 20 s on 16 vCPUs (AMD EPYC).", "Together these used 7.7 vCPU-minutes."]}}